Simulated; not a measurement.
{"molecule": "SiMe3(CH2tBu)", "what": "The cross section and rate for the ionisation of trimethyl(neopentyl)silane by electrons, with its polarisability, in the gas", "formula": "C8H20Si", "ligands": {"Me": "methyl", "CH2tBu": "neopentyl"}, "about": "Each species is calculated as one molecule in vacuum, in its lowest form found. Molecules are chosen to fill series, and some have never been made.", "series": ["The ions of MMe3(CH2tBu), in the gas", "The ions of Si(CH2tBu)X3, in the gas", "The ions of SiMe3X, in the gas"], "method": {"structure": "The lowest form found of the neutral, a singlet, from starts that the learned potential OrbMol-v2 proposed. It was relaxed in ωB97X-D3(BJ), in PySCF.", "cross_section": "The binary-encounter-Bethe (BEB) model of Kim and Rudd (Phys. Rev. A 50, 3954), a formula with no fitted constant, on the binding and kinetic energies of Hartree–Fock orbitals from PySCF 2.15.1. Those are in def2-TZVP. The level with the largest share (98%) of the orbital that ωB97X-D3(BJ)'s ion lacks is moved to ωB97M-V's vertical ionisation energy, as is any that lies above that, and the others keep Hartree–Fock's energies, which are often too deep. The rates depend strongly on those levels, so they're rougher than the peak. It's the total over all the ions that a collision gives, but leaves out excitation followed by autoionisation. Orbitals of like energies are listed together. Atoms beyond Ne have that basis uncontracted, and SBKJC core potentials, after Huo and Kim (Chem. Phys. Lett. 319, 576). Ionisation from those cores is left out.", "on_G₀W₀'s_levels": "The same sum, on ωB97X-D3(BJ)'s orbitals in that basis, with their binding energies from PySCF's G₀W₀ (density-fitted, by analytic continuation), and with no level moved. Each estimates a band of the photoelectron spectrum, without spin–orbit coupling, though beyond about 20 eV a real band often breaks up into satellites. Levels that DFT puts deeper than 40 eV only keep DFT's energies, and are marked so. A level's make-up is Löwdin's, in the free atoms' orbitals.", "dipole_and_polarisability": "ωB97M-V without its VV10 term, in PySCF, with all electrons in x2c-TZVPPall and diffuse functions. The polarisability is the electronic part alone, from the dipole in small static fields."}, "checks_against_measurements": ["On 13 measured peak cross sections of main-group molecules (etchants, CO2 and halides of Si, Ga, Ge and Sn), BEB on Hartree–Fock's levels is off by a mean of 1.54 Å² (20.6%), and it misses the limits that were set beforehand (20% in values, 50% in their differences, and 85% of those with the right sign). Its mean signed error is -9.8%, and its largest is 3.71 Å². Its differences between related molecules are 38% off, and 10 of the 11 that are clearly not zero have the right sign. On those 13, BEB on G₀W₀'s levels is off by 22.7%, and misses the limits too. On 7 more (alcohols, oxides of nitrogen and C2H2), which are too few to judge, the two are off by 12.5% and 20.6%, or 16.1% and 19.5% with a rough value for SiMe4.", "The rates, and the cross sections away from the peak, aren't checked.", "On 240 measured photoelectron bands up to 20 eV, of 50 small closed-shell molecules with no metal (matched in order), G₀W₀ is off by a mean of 0.24 eV (1.6%) and at most 1.0 eV, which passes the limit of 3% that was set beforehand. On 58 measured first bands of closed shells, many with heavy atoms, G₀W₀ is off by a mean of 0.15 eV (1.3%) and at most 0.5 eV, which passes the limit of 3% that was set beforehand. Radicals' aren't checked.", "On 16 measured polarisabilities (of hydrides, halides, three metallocenes and OsO4), ωB97M-V is off by a mean of 0.31 Å³ (3.6%), which passes the limit of 6% that was set beforehand, as do its trends. It had no case like this one, so this counts as unchecked."], "vertical_ionisation_energy_eV": {"ωB97M-V": 9.71, "PBE0-D3(BJ)": 9.41, "r²SCAN-D4": 9.2, "B2GP-PLYP-D3(BJ)": 9.67, "CCSD(T)": 9.84}, "Hartree–Fock_orbitals_[binding_eV,kinetic_eV,electrons]": [[10.9, 32.4, 2, "moved to the ionisation energy"], [11.5, 29.4, 4], [12.3, 33.9, 4], [12.9, 31.2, 2], [13.8, 28.2, 4], [14.3, 26.7, 6], [14.5, 26.5, 2], [15.0, 24.7, 4], [15.3, 23.9, 4], [16.0, 24.1, 2], [16.6, 24.5, 4], [17.1, 21.8, 2], [19.8, 34.1, 2], [24.8, 33.8, 6], [25.2, 33.8, 4], [26.3, 27.9, 2], [29.9, 34.1, 2], [304.9, 435.9, 16]], "BEB_cross_section_Å²": {"10 eV": 0.0389, "12 eV": 0.435, "15 eV": 2.32, "20 eV": 8.11, "30 eV": 16.6, "50 eV": 23.6, "70 eV": 25.0, "100 eV": 24.3, "200 eV": 19.1, "500 eV": 11.0, "1000 eV": 6.66}, "its_peak": {"eV": 73, "Å²": 25.1}, "BEB_rate_coefficient_for_Maxwellian_electrons_m³_per_s": {"kT = 2 eV": {"value": 3.8e-16, "with_the_methods'_highest_and_lowest_ionisation_energies": [3.7e-16, 4.4e-16]}, "kT = 3 eV": {"value": 3.7e-15, "with_the_methods'_highest_and_lowest_ionisation_energies": [3.6e-15, 4e-15]}, "kT = 5 eV": {"value": 2.8e-14, "with_the_methods'_highest_and_lowest_ionisation_energies": [2.8e-14, 2.9e-14]}, "kT = 10 eV": {"value": 1.6e-13, "with_the_methods'_highest_and_lowest_ionisation_energies": [1.6e-13, 1.6e-13]}}, "on_G₀W₀'s_levels": {"G₀W₀_levels_[binding_eV,kinetic_eV,electrons,make-up]": [[10.1, 33.1, 2, "71% C 2p"], [10.7, 30.1, 4, "70% C 2p"], [11.5, 34.5, 4, "74% C 2p, 22% H 1s"], [12.0, 31.8, 2, "67% C 2p, 27% H 1s"], [12.9, 29.0, 4, "56% C 2p, 42% H 1s"], [13.5, 27.4, 6, "60% C 2p, 38% H 1s"], [13.7, 26.9, 2, "60% C 2p, 36% H 1s"], [14.1, 25.1, 4, "60% C 2p, 34% H 1s"], [14.4, 24.3, 4, "60% C 2p, 33% H 1s"], [14.9, 24.5, 2, "63% C 2p, 26% H 1s"], [15.4, 25.0, 4, "66% C 2p, 27% H 1s"], [15.7, 22.2, 2, "64% C 2p"], [17.8, 34.8, 2, "41% C 2p, 27% H 1s"], [21.8, 34.7, 6, "50% C 2s, 34% H 1s"], [22.2, 34.4, 4, "47% C 2s, 33% H 1s"], [23.0, 27.9, 2, "47% C 2s, 30% H 1s"], [25.6, 34.7, 2, "66% C 2s"], [279.0, 435.5, 16, "99% C 1s", "DFT's"]], "BEB_cross_section_Å²": {"12 eV": 0.651, "15 eV": 3.43, "20 eV": 10.2, "30 eV": 19.7, "50 eV": 26.9, "70 eV": 28.1, "100 eV": 27.0, "200 eV": 21.0, "500 eV": 12.1, "1000 eV": 7.26}, "its_peak": {"eV": 70, "Å²": 28.1}, "BEB_rate_coefficient_for_Maxwellian_electrons_m³_per_s": {"kT = 2 eV": 5.1e-16, "kT = 3 eV": 4.9e-15, "kT = 5 eV": 3.5e-14, "kT = 10 eV": 1.9e-13}, "agreement": "Its first level, at 10.06 eV, is 4% above ωB97M-V's vertical ionisation energy. Its peak is 12% above that on Hartree–Fock's levels, and its rate at kT = 3 eV is 32% above theirs."}, "in_ωB97M-V": {"dipole_moment_D": 0.06, "mean_polarisability_Å³": 18.8}, "atoms_in_ωB97X-D3(BJ)_Å": "Si 0.000 0.000 0.000; C -1.664 -0.816 -0.302; H -1.688 -1.835 0.116; H -2.479 -0.240 0.166; H -1.881 -0.889 -1.381; C 0.317 -0.003 1.851; H -0.432 0.611 2.378; H 1.313 0.386 2.109; H 0.244 -1.029 2.245; C 1.321 -1.034 -0.841; H 1.262 -2.071 -0.472; H 1.185 -1.059 -1.933; H 2.338 -0.666 -0.632; C 0.576 4.110 -1.135; C 1.063 2.668 -0.912; C 2.016 2.647 0.291; C 1.819 2.210 -2.169; C -0.163 1.760 -0.662; H 0.059 4.495 -0.240; H 1.419 4.786 -1.356; H -0.130 4.160 -1.980; H 1.489 2.916 1.221; H 2.842 3.363 0.150; H 2.463 1.649 0.432; H 2.674 2.875 -2.374; H 1.159 2.228 -3.052; H 2.208 1.187 -2.059; H -0.832 2.260 0.064; H -0.753 1.699 -1.595", "run_times": ["ωB97X-D3(BJ) relaxations of a neutral species, with its vibrations, and its single points in four functionals and with spin–orbit coupling, and its ions at that structure, its Hartree–Fock orbitals and its dipole in small fields, in PySCF (29 atoms): 1,418 s on 8 vCPUs (AMD EPYC).", "ωB97X-D3(BJ) single points of a neutral and its cation, with the neutral's Hartree–Fock orbitals and G0W0 levels, in PySCF (29 atoms): 362 s on 8 vCPUs (Intel Xeon)."]}